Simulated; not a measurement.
{"formula": "Mg5In4Bi", "space_group": "P4/mmm", "property": "electric field gradients and quadrupole couplings", "method": {"name": "r²SCAN", "program": "dft", "known_error": "In our tests on 74 crystals, 83 quadrupole couplings of various elements lay typically 10% from the measured ones, and within 25% four times in five, though small ones can be far off."}, "notes": ["The gradients are for atoms at rest. Vzz is the tensor's principal value of largest size. A coupling is the size of eQVzz/h, for the isotope's tabulated quadrupole moment Q (Stone, IAEA, INDC(NDS)-0833, 2021, and for Bi arXiv:2503.19488). A site's number counts its element's sites in the structure's order. The gradients are calculated with harder PAW data than usual, which can change the gradients at elements other than Bi by about a tenth.", "Spin–orbit coupling is left out, which can move the gradients at and beside In and Bi. In our tests it moved some heavy elements' by next to nothing, and Bi's in Bi₂Se₃ by over half."], "caution": "The crystal's structure or ground state is in some doubt; see the notes after the results.", "structure": {"cell": {"a": 3.806, "c": 16.402}, "sites": [["Mg", "1a", 0, 0, 0], ["Mg", "2g", 0, 0, 0.1954], ["Mg", "2g", 0, 0, 0.393], ["In", "2h", 0.5, 0.5, 0.0972], ["In", "2h", 0.5, 0.5, 0.2931], ["Bi", "1d", 0.5, 0.5, 0.5]], "relaxed_in": "r²SCAN", "starting_structure": "a calculated one from the Alexandria database"}, "values": {"sites": {"Mg1": {"Vzz_1e21_V_per_m2": -0.63, "asymmetry": 0.0, "isotope": "25Mg", "quadrupole_coupling_size_MHz": 3.05, "highest_NQR_line_MHz": 0.914}, "Mg2": {"Vzz_1e21_V_per_m2": -0.59, "asymmetry": 0.0, "isotope": "25Mg", "quadrupole_coupling_size_MHz": 2.85, "highest_NQR_line_MHz": 0.856}, "Mg3": {"Vzz_1e21_V_per_m2": -0.31, "asymmetry": 0.0, "isotope": "25Mg", "quadrupole_coupling_size_MHz": 1.49, "highest_NQR_line_MHz": 0.447}, "In1": {"Vzz_1e21_V_per_m2": -1.48, "asymmetry": 0.0, "isotope": "115In", "quadrupole_coupling_size_MHz": 27.7, "highest_NQR_line_MHz": 4.62}, "In2": {"Vzz_1e21_V_per_m2": 1.52, "asymmetry": 0.0, "isotope": "115In", "quadrupole_coupling_size_MHz": 28.4, "highest_NQR_line_MHz": 4.74}, "Bi": {"Vzz_1e21_V_per_m2": 19.3, "asymmetry": 0.0, "Vzz_axis": "along c (towards a neighbouring In)", "isotope": "209Bi", "quadrupole_coupling_size_MHz": 197, "highest_NQR_line_MHz": 32.8}}}, "ground_state": {"method": "r²SCAN", "program": "dft", "energy_above_hull_meV_per_atom": 90, "magnetic_order": "none"}, "notes_on_the_results": {"notes": ["By Löwdin's projections, Bi's p orbital along the axis of Vzz holds 1.22 electrons, and the two across it 1.40 each on average. These counts move charge from anions to cations, so they compare only between sites with like neighbours, and to about 0.03 electron. In our tests an imbalance of under 0.2 electron followed the gradient poorly.", "At Mg1, Mg2, Mg3, In1 and In2, a coarser mesh of k-points may change the gradient by up to a quarter, or by 0.04 × 10²¹ V/m² where it is small.", "The remaining notes are on the crystal's structure and ground state.", "Started from a learned potential's guess instead, DFT relaxes the crystal into another form, with space group P4/mmm and 23.58 Å³ per atom, which is 22 meV per atom lower, and which the energy above the hull doesn't count."]}, "run_times": {"this_property": ["r²SCAN single point with electric field gradients, 2 runs (10 atoms, 800 eV cutoff): 22 s (864 k-points) and 40 s (1,734 k-points) on 16 vCPUs (AMD EPYC).", "r²SCAN single point (10 atoms, 507 k-points): 25 s on 4 vCPUs (AMD EPYC).", "Together these used 18 vCPU-minutes."]}}